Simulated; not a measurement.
{"formula": "SrLaAsSe", "space_group": "R3m", "property": "point defect", "of": {"defect": "Pr on La's site"}, "method": {"name": "HSE06 supercell at one k-point, with the atoms held where r²SCAN+rVV10 left them after a search in PBEsol, and corrected for its size, with the 4f electrons of Pr held in the core, as many as Pr³⁺ has", "program": "VASP 6.6.1, with our DFT code for the band gap and the permittivities, and pydefect 0.10.1 for the correction", "known_error": "This sort of defect wasn't checked systematically, but donors' levels deeper than 0.1 eV were 0.3 eV from measured ones on average, and anion vacancies' 0.5 eV; any level at which the 4f shell of Pr gains or loses an electron is missing, and so is any charge that needs one."}, "notes": ["Charges from +2 to −2 were calculated, in a supercell of 48 atoms whose images lie 11.7 Å apart. There, at one mean-value k-point, away from Γ, VASP relaxed 15 defect structures with PBEsol, and then, with r²SCAN+rVV10, the best at each charge that the defect held. A relaxation stops, often at its first step in the second functional, once it is predicted to gain under 4 meV more in the first or 8 meV in the second, and that gain is counted. One that runs out of steps may have up to 50 meV left. The size correction (after Kumagai and Oba) uses a static permittivity of 14.8 to 19.6 by axis.", "VASP then ran HSE06 on one of the defect's structures and on the perfect cell, with the atoms held. Those are the states that were stable in r²SCAN or might become so, and the hybrid hasn't tested any other charge. The valence-band top is the perfect cell's highest level, moved by r²SCAN's step from its k-point to the true top, and the gap of 1.4 eV is HSE06's by our DFT code.", "An electron that might trap itself beside it wasn't sought. Only the nearest neighbours are listed, so longer bonds may be left out.", "The remaining notes are on the crystal's structure and ground state.", "The gap in r²SCAN+rVV10 is typically 20 to 30% too narrow, by our tests."], "caution": "Some of these results are doubtful; see the notes after them.", "values": {"host_band_gap_eV": 1.36, "stable_charges": [0], "transition_levels": []}, "structure": {"cell": {"a": 4.402, "c": 21.583}, "sites": [["Sr", "3a", 0, 0, 0], ["La", "3a", 0, 0, 0.4933], ["As", "3a", 0, 0, 0.753], ["Se", "3a", 0, 0, 0.2456]], "relaxed_in": "r²SCAN+rVV10", "starting_structure": "a calculated one from the Alexandria database"}, "ground_state": {"method": "r²SCAN+rVV10", "program": "our DFT code", "energy_above_hull_meV_per_atom": 65, "magnetic_order": "none"}, "notes_on_the_results": {"notes": ["The defect is neutral at every Fermi level, with no level found in the gap. No positive state was found to be stable in the gap. No negative state was found to be stable in the gap.", "Counting from the valence-band top, the study from r²SCAN+rVV10's energies, in the same gap, has no level in the gap.", "At a charge of 0, it has 3 As at 2.98 Å and 3 Se at 3.13 Å, where La had 3 As at 3.00 Å and 3 Se at 3.14 Å.", "The 4f electrons of Pr are held in the core, so any band edge, level or trapping that they would bring is left out. Much of the conduction-band bottom lies on La, whose 4f levels r²SCAN+rVV10 misplaces, so the defect's levels are less sure than usual."]}, "run_times": {"this_property": ["Our DFT code, r²SCAN single point, 2 runs (4 atoms): 5 s (108 k-points) and 9 s (338 k-points) on 4 vCPUs (AMD EPYC).", "Our DFT code, r²SCAN single point with band energies, 3 runs (4 atoms): from 5 s (108 k-points, bands at 8 k-points) to 11 s (108 k-points, bands at 69 k-points) on 4 vCPUs (AMD EPYC), summing to 24 s.", "Our DFT code, HSE06 single point (4 atoms, 108 k-points): 16 s on 16 vCPUs (AMD EPYC).", "Our DFT code, r²SCAN DFPT Γ-point phonons, permittivity and Born charges with their ground state (4 atoms, 196 k-points, further k-points of its own for the field's response): 23 s on 16 vCPUs (AMD EPYC).", "pydefect, finite-size charge corrections, 12 runs: 2 to 3 s each on 4 vCPUs, summing to 33 s.", "Its runs, timed or not, include those on the perfect crystal, and the semilocal search for the defect's structures."]}}